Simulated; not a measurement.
{"formula": "RbCo2Se3", "space_group": "Cmcm", "property": "band gap", "method": {"name": "HSE06, without phonons or spin–orbit coupling", "program": "dft", "known_error": "In our tests HSE06 left no gap in two magnets that are measured to have one of about 1 eV or more."}, "notes": ["The calculation keeps the crystal's symmetry, so it could miss a gap that needs orbitals or charges to order, or atoms to pair.", "The remaining notes are on the crystal's structure and ground state.", "r²SCAN can give a metal moments that are too large, or that the real one lacks, and can choose the wrong order."], "caution": "Some of these results are doubtful; see the notes after them.", "structure": {"cell": {"a": 9.618, "b": 11.988, "c": 5.44}, "sites": [["Rb", "4c", 0, 0.1687, 0.25], ["Co", "8e", 0.3555, 0, 0], ["Se", "4c", 0, 0.6147, 0.25], ["Se", "8g", 0.2258, 0.8835, 0.25]], "relaxed_in": "r²SCAN", "starting_structure": "a calculated one from the Open Quantum Materials Database"}, "values": {"band_gap_eV": 0.0}, "ground_state": {"method": "r²SCAN", "program": "dft", "energy_above_hull_meV_per_atom": 32, "band_gap_eV": 0.0, "magnetic_order": "antiferromagnetic"}, "notes_on_the_results": {"notes": ["The valence and conduction bands overlap, by at least 0.15 eV.", "HSE06's state is the lower of two that were found with the d or f orbitals filled differently, by 5 meV per atom.", "The remaining notes are on the crystal's structure and ground state.", "The ground state's bands, in r²SCAN, touch or overlap only slightly, and that functional can close a real gap."]}, "run_times": {"this_property": ["HSE06 single point with band energies (12 atoms, 54 k-points, bands at 11 k-points, spin-polarised): 2.2 min on 16 vCPUs (AMD EPYC).", "HSE06 single point with band energies (12 atoms, 54 k-points, bands at 11 k-points, spin-polarised): 1.8 min on 32 vCPUs (Intel Xeon).", "PBEsol+U single point, 7 runs (12 atoms, 8 k-points, spin-polarised): 9 to 23 s each on 4 vCPUs (AMD EPYC), summing to 82 s.", "PBEsol+U search for the lowest filling of the orbitals (12 atoms, 8 k-points, spin-polarised, light settings): 34 s on 4 vCPUs (AMD EPYC).", "PBEsol+U single point (12 atoms, 8 k-points, spin-polarised): 23 s on 4 vCPUs (AMD EPYC).", "Together these used 1.7 vCPU-hours."]}}